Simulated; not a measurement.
{"formula": "InSb", "space_group": "F-43m", "property": "point defect", "of": {"defect": "In on Sb's site"}, "method": {"name": "HSE06 supercell at one k-point, with the atoms relaxed from where r²SCAN+rVV10 left them after a search in PBEsol, and corrected for its size, with r²SCAN+rVV10's changes of energy in a larger supercell of 128 atoms", "program": "VASP 6.6.1, with our DFT code for the band gap and the permittivities, and pydefect 0.10.1 for the correction", "known_error": "This sort of defect wasn't checked systematically, but donors' levels deeper than 0.1 eV were 0.3 eV from measured ones on average, and anion vacancies' 0.5 eV; those tests had no larger supercell and no relaxation in the hybrid."}, "notes": ["Only the nearest neighbours are listed, so longer bonds may be left out.", "The remaining notes are on the crystal's structure and ground state.", "With spin–orbit coupling a gap in r²SCAN+rVV10 is usually too narrow, so it needn't be nearer the real one than the gap without."], "caution": "Some of these results are doubtful; see the notes after them.", "values": {"host_band_gap_eV": 0.36, "stable_charges": [0], "further_charges_may_be_stable": true, "transition_levels": []}, "structure": {"cell": {"a": 6.521}, "sites": [["In", "4a", 0, 0, 0], ["Sb", "4c", 0.25, 0.25, 0.25]], "relaxed_in": "r²SCAN+rVV10", "starting_structure": "a measured one from the Crystallography Open Database"}, "ground_state": {"method": "r²SCAN+rVV10", "program": "our DFT code", "energy_above_hull_meV_per_atom": 0, "magnetic_order": "none"}, "notes_on_the_results": {"notes": ["Charges from 0 to −2 were calculated, in a supercell of 54 atoms whose images lie 13.8 Å apart. There, at one mean-value k-point, away from Γ, VASP relaxed eight defect structures with PBEsol, and then, with r²SCAN+rVV10, the best at each charge that the defect held. A relaxation stops, often at its first step in the second functional, once it is predicted to gain under 4 meV more in the first or 8 meV in the second, and that gain is counted. One that runs out of steps may have up to 50 meV left. The size correction (after Kumagai and Oba) uses a static permittivity of 16.0, from our DFT code's perturbation theory with r²SCAN. That functional gives this crystal a direct gap of only 0.12 eV, so the permittivity is a rough one, from a coarse k-mesh that avoids the points of high symmetry.", "VASP then relaxed the perfect cell and three of the defect's structures in HSE06, on the same lattice but without dispersion forces. The perfect cell's atoms hardly moved. The valence-band top is the perfect cell's highest level, moved by r²SCAN's step from its k-point to the true top, and the gap of 0.4 eV is HSE06's by our DFT code. Spin–orbit coupling is left out, and may narrow that gap by up to a few tenths of an eV.", "With r²SCAN+rVV10, VASP also relaxed the states that are stable or nearly so in a larger supercell, of 128 atoms whose images lie 18.4 Å apart, and corrected them likewise. That changed their energies by +0.15 eV at 0, +0.07 eV at −1 and −0.03 eV at −2. HSE06 wasn't run in that cell, and its energies at those charges are given the same changes.", "The defect is neutral at every Fermi level, with no level found in the gap. No positive state was found to be stable in the gap. No negative state was found to be stable in the gap (though the crossing (0/−1) lies only 0.03 eV inside the conduction band).", "Counting from the valence-band top, the study from r²SCAN+rVV10's energies, in the same gap, has (0/−1) at 0.07 eV.", "At a charge of 0, it has 4 In at 2.73 to 2.90 Å, where Sb had 4 In at 2.82 Å.", "The defect's own relaxation in HSE06 gained 0.06 eV at 0, 0.01 eV at −1 and 0.02 eV at −2.", "No run was made at a positive charge, since the search stops where PBEsol shows no level of the defect's own for more holes, so such a state isn't ruled out.", "The remaining notes are on the crystal's structure and ground state.", "In r²SCAN+rVV10, a gap as narrow as this crystal's is often half the real one, or less."]}, "run_times": {"this_property": ["Our DFT code, r²SCAN single point, 2 runs (2 atoms): 3 s (8×8×8 k-mesh) and 7 s (5×5×5 k-mesh) on 4 vCPUs (Intel Xeon).", "Our DFT code, r²SCAN single point with band energies, 4 runs (2 atoms, 7×7×7 k-mesh): from 4 s (bands at 4 k-points) to 12 s (bands at 2 k-points) on 4 vCPUs (Intel Xeon), summing to 30 s.", "Our DFT code, HSE06 single point (2 atoms, 6×6×6 k-mesh): 5 s on 16 vCPUs (Intel Xeon).", "Our DFT code, HSE06 single point with band energies, 3 runs (2 atoms, 6×6×6 k-mesh, bands at 2 k-points): 9 to 46 s each on 16 vCPUs (Intel Xeon), summing to 65 s.", "Our DFT code, r²SCAN DFPT permittivity and Born charges with their ground state (2 atoms, 5×5×5 k-mesh): 37 s on 4 vCPUs (Intel Xeon).", "Our DFT code, r²SCAN DFPT Γ-point phonons with their ground state (2 atoms, 5×5×5 k-mesh): 40 s on 4 vCPUs (Intel Xeon).", "pydefect, finite-size charge corrections, 10 runs: 2 to 3 s each on 4 vCPUs (AMD EPYC), summing to 23 s.", "Its runs, timed or not, include those on the perfect crystal, and the semilocal search for the defect's structures."]}}